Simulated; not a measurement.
{"material": "amorphous Ti₆₇Ta₂₈Pb₅ oxide", "nominal_atomic_percent": {"O": 67.64, "Pb": 1.62, "Ta": 9.06, "Ti": 21.68}, "how_its_cells_were_made": "The learned potential PET-MAD-S 1.6 cooled 6 melts of about 100 atoms (starting temperature 3400 to 4400 K) at 76 to 97 K/ps, with its pressure corrected to DFT's, to 45% of their starting temperature, and then to 300 K in a few ps. VASP, in r²SCAN+rVV10 without spin, then relaxed each glass's atoms and volume at 0 K. Springs kept the hot anions from pairing. So fast a quench leaves more disorder than a real glass has, and the composition may really crystallise or unmix.", "cell": "Number 2 of 6. One cell's values scatter about the glass's.", "atoms_in_the_cell": {"O": 66, "Pb": 2, "Ta": 8, "Ti": 22}, "structure": {"method": "A learned potential's quench, last relaxed in r²SCAN+rVV10 by our DFT code.", "cubic_cell_side_angstrom": 10.631, "positions_angstrom": {"O": [[9.42, 2.44, 8.94], [6.31, 0.68, 10.56], [1.4, 10.45, 3.84], [9.33, 0.67, 0.24], [2.99, 2.2, 3.05], [9.58, 10.15, 2.76], [3.79, 5.7, 1.43], [8.16, 6.67, 8.58], [4.52, 9.73, 10.27], [8.54, 4.77, 6.79], [3.9, 1.64, 8.85], [2.12, 10.06, 9.07], [8.98, 2.28, 6.48], [0.06, 5.08, 3.13], [0.08, 8.12, 3.96], [4.86, 3.92, 4.14], [1.28, 1.97, 9.96], [5.7, 3.9, 7.28], [0.94, 6.42, 0.69], [9.45, 8.8, 9.69], [0.81, 9.2, 0.92], [5.74, 8.8, 2.89], [6.59, 8.88, 8.77], [7.33, 4.38, 9.19], [8.15, 5.01, 3.42], [5.18, 0.56, 2.06], [9.39, 7.61, 1.62], [8.69, 8.45, 6.28], [6.37, 1.34, 6.39], [10.22, 4.87, 8.98], [1.05, 2.05, 4.67], [3.33, 5.91, 6.5], [4.18, 7.15, 4.34], [4.85, 1.28, 4.43], [6.02, 6.2, 2.79], [8.0, 7.84, 3.67], [6.26, 6.0, 5.72], [2.54, 0.26, 6.62], [0.85, 4.57, 6.57], [7.6, 9.17, 1.1], [7.75, 6.0, 0.76], [3.33, 2.62, 5.94], [3.33, 8.83, 1.96], [3.2, 7.59, 10.12], [0.47, 1.8, 1.88], [1.84, 3.96, 0.97], [5.59, 7.73, 0.8], [1.3, 7.31, 8.07], [0.71, 1.96, 7.45], [3.61, 9.89, 4.37], [3.91, 8.43, 7.66], [8.96, 2.18, 3.53], [2.13, 7.02, 3.03], [5.65, 8.79, 5.77], [0.26, 9.74, 7.34], [6.64, 3.08, 2.21], [9.21, 3.7, 0.73], [2.06, 8.25, 5.72], [9.62, 0.27, 5.21], [8.48, 0.01, 7.91], [5.52, 6.59, 8.08], [7.0, 3.19, 4.88], [2.64, 4.94, 9.1], [7.34, 10.53, 4.36], [4.23, 2.68, 0.91], [2.87, 0.53, 0.7]], "Pb": [[7.14, 1.79, 8.66], [2.03, 4.3, 4.43]], "Ta": [[9.98, 3.76, 7.47], [4.31, 7.18, 2.44], [8.34, 8.66, 8.17], [9.54, 9.52, 0.89], [2.78, 0.99, 4.85], [5.25, 2.81, 5.84], [2.57, 9.25, 0.23], [0.28, 6.73, 2.48]], "Ti": [[1.97, 5.69, 7.62], [4.55, 1.14, 10.51], [9.01, 8.98, 4.51], [2.1, 8.68, 4.02], [8.37, 3.55, 2.4], [5.84, 9.69, 1.09], [5.57, 9.9, 4.4], [6.48, 5.01, 4.15], [10.18, 2.23, 10.58], [2.21, 2.25, 1.3], [4.96, 2.31, 2.63], [1.9, 8.9, 7.42], [2.42, 5.51, 0.2], [2.19, 1.19, 8.37], [4.74, 7.19, 6.17], [6.93, 5.35, 7.6], [7.37, 7.36, 1.92], [10.0, 0.63, 7.03], [4.91, 8.02, 9.1], [8.6, 5.36, 9.95], [7.91, 1.55, 5.13], [10.56, 1.04, 3.52]]}}, "density": {"method": "The volume that VASP's r²SCAN+rVV10 gave after the learned potential's quench.", "known_error": "It was 4% from the measured density (root mean square) in 45 oxide glasses and dense films.", "g_per_cm3": 5.49}, "thermal_conductivity": {"method": "Calculated by the harmonic theory of Allen and Feldman, in r²SCAN+rVV10 without spin, by our plane-wave PAW DFT code. That relaxed the cell's atoms again at its volume, to 0.003 eV/Å, and found its force constants by perturbation theory, at 500 eV and Γ. They were interpolated to 4×4×4 wavevectors, with the long-ranged forces of the Born charges. A mode's diffusivity sums its couplings to the others by the heat flux, and we gave that sum's delta function a Gaussian's standard deviation of 1.2 meV, which is four spacings of the lower half of the modes. The modes have Bose–Einstein statistics, and the structure is frozen at every temperature. Anharmonicity, the long free paths of sound waves, any electrons' heat and a film's interfaces are left out.", "known_error": "It usually reads low, and it failed its check on films. For about 55 bulk oxide glasses at room temperature, it gave a median 0.8 of the measured value, and 0.65 to 1.1 for eight in ten. About a quarter of those were measured as diffusivities, which we multiplied by our own heat capacities. For 19 oxide and nitride films the median was 0.8 too, but that range was 0.5 to 1.6, and it predicted the changes between one laboratory's films no better than assuming none. In–Zn and In–Ga–Zn oxides read 0.45 to 0.75, and no oxide of Hf or Zr could be checked. Other temperatures are nearly unchecked, and the cold values can be much lower still, as Si₃N₄'s was at 100 K.", "at_300_k_w_per_m_k": 0.885, "along_x_y_and_z_at_300_k_w_per_m_k": [0.939, 0.817, 0.9], "by_temperature_w_per_m_k": {"100 K": 0.403, "150 K": 0.583, "200 K": 0.717, "250 K": 0.814, "300 K": 0.885, "400 K": 0.976, "500 K": 1.03, "600 K": 1.06}}, "dielectric_response": {"method": "Perturbation theory in r²SCAN+rVV10 by our DFT code, on a shifted 2×2×2 mesh, with the ions' part from the harmonic modes at Γ. One soft mode can dominate that part in a cell.", "known_error": "These weren't themselves checked against measurements. In 356 oxide cells both constants were a median 2% above those of a method in VASP, whose static constant erred by about 25% against measured oxides. That one was 1.6 to 1.8 times too high for five of nine films with much La or Zr, and only 0.4 to 0.6 of the four highest measured constants, those of Nb₂O₅, SrTa₂O₆, LaLuO₃ and a bismuth borate.", "electronic_dielectric_constant": 5.27, "static_dielectric_constant": 30.7, "mean_born_charges_e": {"O": -2.65, "Pb": 3.52, "Ta": 6.43, "Ti": 5.3}}, "run_times": ["r²SCAN+rVV10 relaxation, perturbation theory with a field and Allen–Feldman sums in our DFT code (98 atoms): 516 s on 16 vCPUs (AMD EPYC)."]}